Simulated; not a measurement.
{"material": "amorphous SiO₂/largely crystalline HfO₂ with an oxide layer of 50% Dy and 50% V", "family": "dipole layers between amorphous silica and largely crystalline hafnia", "design": {"dopant": "Dy", "codopant": "V", "share": 50}, "added_cations_1e14_per_cm2": {"Dy": 3.63, "V": 3.63}, "method": "Learned potentials made this structure. NEP89 quenched the two films, and PET-MAD relaxed them, and then, with every mass set to 25 u, melted the middle of the stack at 5000 K, held it at 3200 K for 4.5 ps, cooled it to 1400 K in 9 ps and then to 100 K, and relaxed it. r²SCAN in our DFT code at 500 eV (PAW, Γ point, dipole correction) then relaxed it for up to 12 steps, towards 0.12 eV/Å. Atoms tagged 0 stayed where the potentials put them, and those tagged 2 moved as one body. The undoped stacks' and crystalline oxides' values were calculated beforehand in our DFT code, with the same PAW files. A threshold shift is the vacuum step of a blank, which is the same stack with a layer of HfO₂, less this stack's. The learned potential is poor for open 4f shells, so it melted Y in place of Dy, and only the DFT relaxation tells the two apart. There Dy is trivalent, with its 4f electrons held in the core, so their levels are left out of the gap.", "check_against_measurements": "This method missed its check: for six elements, differences between mean shifts were 0.32 V off, where 0.25 was allowed and predicting no change gives 0.44. That supports a large change's direction, and not its size. The other quantities are unchecked. Measured with Dy alone, in other stacks: about −0.25 V from a 1 nm cap, of which an unknown share reached the interface (Van Elshocht et al., Journal of Vacuum Science and Technology B 27, 209, 2009). No measured shift was compared for V.", "limits": "There is no silicon channel, gate metal or fixed charge, and the layer was put at the interface by hand. The potentials have no explicit long-range electrostatics. PET-MAD's energies favour large dipoles more than r²SCAN's do, so it probably exaggerates differences between layers. The slab's free faces can set its gap. The melt's height is fixed by an assumed volume for each oxide, which the added thickness mostly repeats.", "note": "This is one small glass. Its step scatters from glass to glass by 0.6 to 1.2 V, depending on the layer, so only the mean of many is a prediction. A state's shares are as our DFT code divides it among the atoms, and another division would give other shares.", "caution": "Some of these results are doubtful; see the notes after them.", "zero_of_the_shifts": "The blank only adds HfO₂ to HfO₂, which should shift nothing, yet its vacuum step lies 0.26 ± 0.05 V from that of the stack with no layer, for an unknown cause. So the zero of these shifts is unsure by about that much, and those from the blank were mostly more negative than the measured ones.", "threshold_shift_of_all_cells_V": {"mean": -0.297, "standard_error": 0.083, "cells": 126, "mean_from_the_stack_with_no_layer": -0.037}, "r2SCAN": {"vacuum_step_hafnia_less_silica_eV": -1.562, "slab_gap_eV": 3.12, "highest_filled_state_shares": {"O": 0.95, "Si": 0.0, "Hf": 0.03, "Dy": 0.01, "V": 0.01}, "lowest_empty_state_shares": {"O": 0.27, "Si": 0.0, "Hf": 0.01, "Dy": 0.02, "V": 0.69}, "threshold_shift_V": -0.228, "largest_force_left_eV_per_angstrom": 0.045, "dopants": {"Dy": {"effective_coordination_number": 5.57, "oxygen_bond_angstrom": 2.272, "share_of_its_oxygens_on_Si": 0.25, "share_of_its_oxygens_on_Hf": 0.35}, "V": {"effective_coordination_number": 3.8, "oxygen_bond_angstrom": 1.714, "share_of_its_oxygens_on_Si": 0.06, "share_of_its_oxygens_on_Hf": 0.38}}, "Si_O_Si_bridges": 46, "oxygens_on_one_Si": 4, "O_O_bonds": 0}, "structure_from_the_learned_potentials": {"cell_angstrom": [10.5, 10.5, 30.0], "elements": "O O Si O Si O Si O O O O Si O Si O O Si O O O O O O Si O O O O Si O O O Si Si Si O O Si O O Si O Si O O Si Si O O Si O Si Si O Si Si O O O O O O O O O O O Si O O Si Si Hf O O Hf O Hf Hf O O O O O O Hf O Hf O O O O O Hf Hf O Hf Hf O O Hf Hf O O Hf Hf Hf O O Hf O Hf O O O O O O Hf Hf O O O Hf O Hf O O O O O O O O O O O O Hf O O O Hf Hf O O O O Dy O V Dy O O O O O V Dy O O O V O V Dy O O", "tags": "111000110001001010101111110011110111101001001100010100001011100110110101222222112212222211212222122111211211212111222212121211211121111121121121111111111111111111111111", "positions_angstrom": [[7.129, 2.76, 10.635], [3.65, 5.69, 10.162], [0.968, 7.164, 11.598], [10.055, 2.446, 9.221], [4.059, 4.326, 6.271], [10.076, 6.903, 8.062], [2.531, 4.971, 13.352], [8.491, 1.337, 12.539], [9.13, 8.247, 6.184], [6.52, 6.773, 8.025], [8.006, 0.011, 6.116], [5.738, 8.005, 11.803], [5.602, 4.932, 6.205], [1.937, 6.441, 5.963], [1.266, 7.319, 10.012], [5.473, 0.71, 6.853], [4.602, 5.496, 11.458], [7.048, 4.171, 8.257], [7.182, 7.451, 12.304], [9.766, 10.467, 7.969], [9.076, 0.255, 10.334], [5.614, 8.035, 10.178], [4.449, 0.681, 10.406], [2.982, 0.844, 9.706], [4.665, 3.373, 9.606], [1.472, 8.552, 12.293], [3.003, 5.303, 5.425], [2.064, 6.485, 7.588], [9.407, 0.173, 11.883], [7.561, 3.444, 13.267], [1.73, 4.126, 9.474], [3.827, 4.465, 12.469], [3.913, 1.186, 6.697], [8.567, 7.817, 11.548], [6.259, 3.825, 9.743], [5.443, 9.489, 12.318], [1.702, 5.976, 12.393], [9.46, 9.825, 6.479], [6.063, 5.074, 10.832], [7.665, 1.368, 8.31], [1.809, 9.397, 6.22], [8.177, 7.877, 9.962], [6.841, 5.403, 7.202], [6.835, 9.361, 8.229], [8.983, 9.2, 12.296], [0.792, 2.993, 10.182], [6.793, 7.977, 9.084], [0.389, 10.054, 5.695], [3.007, 0.001, 5.988], [4.69, 0.391, 12.001], [3.948, 2.685, 5.978], [3.33, 4.366, 9.293], [1.074, 7.456, 8.423], [0.328, 6.162, 5.658], [9.141, 1.09, 8.985], [9.542, 6.713, 6.536], [3.156, 0.218, 12.604], [3.537, 4.511, 7.751], [2.014, 1.927, 10.418], [5.717, 1.56, 12.498], [9.864, 6.88, 11.76], [3.166, 1.264, 8.143], [1.465, 8.93, 7.783], [0.115, 3.434, 11.544], [4.678, 6.889, 12.295], [2.218, 7.992, 5.458], [0.472, 0.448, 12.282], [7.146, 2.305, 12.22], [8.254, 5.712, 6.422], [2.17, 10.013, 10.255], [6.946, 0.243, 7.359], [1.835, 10.072, 11.866], [9.774, 8.884, 24.138], [2.771, 2.386, 22.569], [8.02, 4.79, 24.565], [8.023, 0.976, 23.05], [9.769, 2.389, 22.566], [4.522, 0.976, 23.053], [4.551, 5.169, 19.072], [6.277, 3.949, 18.872], [2.771, 7.634, 22.553], [1.023, 10.028, 24.57], [7.936, 8.967, 20.628], [8.026, 10.033, 24.57], [9.773, 5.107, 22.75], [6.273, 8.885, 24.142], [6.271, 10.361, 22.76], [1.024, 6.222, 23.033], [8.141, 1.249, 20.905], [7.992, 3.754, 20.715], [4.519, 10.032, 24.575], [0.512, 2.629, 16.868], [9.778, 7.635, 22.55], [2.773, 3.64, 24.151], [6.272, 3.643, 24.146], [8.02, 2.347, 24.522], [2.729, 2.669, 20.389], [9.771, 3.641, 24.148], [9.774, 10.361, 22.754], [6.318, 9.168, 18.71], [4.514, 0.008, 19.26], [7.963, 5.145, 19.173], [4.524, 2.345, 24.526], [6.278, 1.141, 19.155], [6.27, 7.821, 20.361], [1.023, 0.975, 23.048], [9.773, 2.695, 20.457], [1.008, 6.769, 20.806], [1.022, 7.586, 24.508], [9.616, 7.78, 20.453], [1.023, 4.784, 24.566], [0.967, 5.297, 19.132], [1.062, 3.871, 20.705], [4.591, 8.976, 20.614], [6.273, 5.108, 22.745], [8.025, 7.592, 24.504], [6.268, 2.387, 22.566], [2.774, 5.105, 22.752], [2.92, 7.733, 20.445], [8.023, 6.225, 23.031], [4.451, 3.768, 20.57], [4.524, 4.789, 24.567], [7.976, 6.449, 20.879], [2.772, 8.883, 24.14], [0.993, 1.248, 20.772], [8.026, 10.485, 19.219], [1.018, 2.342, 24.523], [4.553, 6.445, 20.868], [5.965, 5.279, 14.788], [9.67, 1.433, 18.762], [6.274, 7.638, 22.552], [2.486, 9.301, 19.265], [8.164, 5.067, 17.079], [9.774, 4.093, 19.001], [8.218, 0.017, 17.202], [2.831, 6.451, 18.955], [4.526, 7.591, 24.504], [5.912, 2.46, 16.405], [6.254, 2.644, 20.459], [2.772, 10.359, 22.757], [3.366, 2.039, 15.551], [4.449, 1.255, 20.927], [4.523, 6.224, 23.031], [1.091, 0.183, 18.918], [1.606, 3.853, 14.056], [10.116, 9.445, 19.502], [4.35, 5.071, 16.965], [9.31, 7.317, 16.003], [2.338, 3.843, 16.334], [3.15, 5.719, 14.695], [9.883, 1.378, 16.829], [7.389, 3.712, 15.466], [2.859, 1.31, 18.872], [0.779, 5.431, 17.02], [9.456, 4.842, 14.864], [6.234, 6.447, 18.895], [5.666, 0.231, 14.904], [9.628, 5.779, 16.318], [10.019, 3.145, 13.532], [9.06, 1.959, 15.388], [0.506, 0.097, 16.912], [2.624, 3.971, 18.671], [4.718, 6.023, 15.558], [4.662, 0.02, 17.209], [4.819, 1.266, 15.944], [6.48, 9.339, 16.471], [9.665, 6.567, 18.896], [5.183, 7.586, 15.927]]}, "structure_after_r2SCAN": {"cell_angstrom": [10.5, 10.5, 30.0], "elements": "O O Si O Si O Si O O O O Si O Si O O Si O O O O O O Si O O O O Si O O O Si Si Si O O Si O O Si O Si O O Si Si O O Si O Si Si O Si Si O O O O O O O O O O O Si O O Si Si Hf O O Hf O Hf Hf O O O O O O Hf O Hf O O O O O Hf Hf O Hf Hf O O Hf Hf O O Hf Hf Hf O O Hf O Hf O O O O O O Hf Hf O O O Hf O Hf O O O O O O O O O O O O Hf O O O Hf Hf O O O O Dy O V Dy O O O O O V Dy O O O V O V Dy O O", "tags": "111000110001001010101111110011110111101001001100010100001011100110110101222222112212222211212222122111211211212111222212121211211121111121121121111111111111111111111111", "positions_angstrom": [[7.113, 2.781, 10.615], [3.62, 5.701, 10.154], [0.929, 7.227, 11.584], [10.055, 2.446, 9.221], [4.059, 4.326, 6.271], [10.076, 6.903, 8.062], [2.456, 5.034, 13.312], [8.467, 1.406, 12.532], [9.13, 8.247, 6.184], [6.52, 6.773, 8.025], [8.006, 0.011, 6.116], [5.704, 8.019, 11.781], [5.602, 4.932, 6.205], [1.937, 6.441, 5.963], [1.244, 7.364, 10.009], [5.473, 0.71, 6.853], [4.564, 5.508, 11.455], [7.048, 4.171, 8.257], [7.143, 7.466, 12.296], [9.766, 10.467, 7.969], [9.054, 0.268, 10.339], [5.596, 8.043, 10.161], [4.428, 0.68, 10.402], [2.965, 0.872, 9.708], [4.643, 3.383, 9.614], [1.445, 8.598, 12.295], [3.003, 5.303, 5.425], [2.064, 6.485, 7.588], [9.37, 0.219, 11.892], [7.488, 3.523, 13.22], [1.702, 4.147, 9.443], [3.773, 4.494, 12.48], [3.913, 1.186, 6.697], [8.529, 7.869, 11.566], [6.236, 3.844, 9.736], [5.414, 9.502, 12.308], [1.666, 6.011, 12.314], [9.46, 9.825, 6.479], [6.029, 5.088, 10.831], [7.665, 1.368, 8.31], [1.809, 9.397, 6.22], [8.167, 7.905, 9.973], [6.841, 5.403, 7.202], [6.835, 9.361, 8.229], [8.902, 9.261, 12.324], [0.777, 3.021, 10.177], [6.793, 7.977, 9.084], [0.389, 10.054, 5.695], [3.007, 0.001, 5.988], [4.666, 0.408, 11.997], [3.948, 2.685, 5.978], [3.307, 4.374, 9.29], [1.074, 7.456, 8.423], [0.328, 6.162, 5.658], [9.141, 1.09, 8.985], [9.542, 6.713, 6.536], [3.131, 0.251, 12.6], [3.537, 4.511, 7.751], [2.023, 1.978, 10.423], [5.695, 1.586, 12.467], [9.833, 6.949, 11.779], [3.166, 1.264, 8.143], [1.465, 8.93, 7.783], [0.088, 3.474, 11.529], [4.641, 6.911, 12.276], [2.218, 7.992, 5.458], [0.439, 0.483, 12.267], [7.11, 2.348, 12.198], [8.254, 5.712, 6.422], [2.125, 10.06, 10.253], [6.946, 0.243, 7.359], [1.803, 10.117, 11.864], [9.548, 9.191, 24.075], [2.544, 2.694, 22.506], [7.793, 5.098, 24.501], [7.797, 1.284, 22.986], [9.542, 2.696, 22.503], [4.295, 1.284, 22.989], [4.342, 5.451, 19.021], [6.067, 4.23, 18.806], [2.544, 7.942, 22.49], [0.796, 10.336, 24.507], [7.714, 9.249, 20.568], [7.799, 10.34, 24.507], [9.546, 5.414, 22.687], [6.047, 9.193, 24.079], [6.045, 10.668, 22.697], [0.798, 6.529, 22.969], [7.919, 1.55, 20.839], [7.778, 4.054, 20.643], [4.293, 10.339, 24.512], [0.32, 2.854, 16.784], [9.551, 7.942, 22.487], [2.546, 3.947, 24.088], [6.045, 3.95, 24.083], [7.794, 2.654, 24.458], [2.513, 2.958, 20.329], [9.544, 3.948, 24.085], [9.547, 10.668, 22.691], [6.088, 9.449, 18.669], [4.289, 0.29, 19.224], [7.751, 5.431, 19.091], [4.297, 2.652, 24.463], [6.055, 1.426, 19.096], [6.048, 8.102, 20.297], [0.796, 1.283, 22.985], [9.55, 2.986, 20.393], [0.787, 7.054, 20.744], [0.796, 7.893, 24.445], [9.398, 8.058, 20.386], [0.796, 5.092, 24.503], [0.755, 5.576, 19.077], [0.844, 4.169, 20.647], [4.37, 9.257, 20.565], [6.046, 5.415, 22.681], [7.799, 7.9, 24.44], [6.041, 2.695, 22.502], [2.548, 5.412, 22.689], [2.7, 8.01, 20.382], [7.797, 6.533, 22.967], [4.234, 4.056, 20.51], [4.297, 5.096, 24.503], [7.758, 6.737, 20.804], [2.546, 9.19, 24.077], [0.767, 1.546, 20.708], [7.803, 10.758, 19.171], [0.792, 2.649, 24.46], [4.336, 6.733, 20.804], [5.794, 5.439, 14.737], [9.441, 1.718, 18.688], [6.048, 7.945, 22.488], [2.269, 9.581, 19.226], [7.978, 5.321, 16.984], [9.563, 4.367, 18.927], [8.004, 0.234, 17.163], [2.617, 6.731, 18.893], [4.3, 7.899, 24.44], [5.724, 2.683, 16.322], [6.042, 2.934, 20.392], [2.546, 10.667, 22.694], [3.152, 2.257, 15.515], [4.226, 1.55, 20.868], [4.296, 6.531, 22.968], [0.88, 0.453, 18.878], [1.492, 3.968, 14.035], [9.903, 9.737, 19.478], [4.166, 5.316, 16.92], [9.219, 7.491, 15.821], [2.156, 4.078, 16.307], [3.014, 5.861, 14.635], [9.682, 1.6, 16.781], [7.246, 3.904, 15.387], [2.639, 1.59, 18.815], [0.603, 5.662, 16.96], [9.326, 4.968, 14.804], [6.017, 6.731, 18.821], [5.409, 0.426, 14.85], [9.476, 5.969, 16.221], [9.923, 3.257, 13.511], [8.854, 2.122, 15.339], [0.301, 0.316, 16.882], [2.409, 4.244, 18.621], [4.562, 6.221, 15.496], [4.45, 0.284, 17.173], [4.609, 1.5, 15.888], [6.24, 9.586, 16.44], [9.454, 6.853, 18.819], [5.035, 7.789, 15.823]]}, "notes_on_the_results": {"known_limit": "Where our DFT code holds a lanthanide's 4f shell in the core, it uses pslibrary's PAW files with an added f projector. That projector was set by agreement with VASP, so a repeat in VASP isn't wholly independent. "}, "run_times": ["melt and quench of 2 cells with the learned potential PET-MAD, 64 runs (168 atoms): 2,543 to 5,725 s each on 4 vCPUs (AMD EPYC, Intel Xeon).", "r²SCAN relaxation in our DFT code, 128 runs (168 atoms): 115 to 1,198 s each on 16 vCPUs (AMD EPYC, Intel Xeon).", "HSE06 single point in our DFT code, 4 runs (168 atoms): 693 to 1,513 s each on 16 vCPUs (AMD EPYC, Intel Xeon)."]}